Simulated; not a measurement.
{"title": "A matched pair for the selective deposition of Ru: RuO₄, with nPrCOOH as the inhibitor, on Cu(111) and on SiOCH", "precursor": "RuO₄ [ruthenium tetroxide]", "inhibitor": "nPrCOOH [butanoic acid]", "co-reactant": "H₂ [hydrogen]", "series": ["Selective deposition: RuO₄ [ruthenium tetroxide], after each inhibitor, on two surfaces. The first is bare Cu(111), and the second is methylated amorphous SiO₂ (a model of SiOCH), with 2.8 Si–CH₃ and 1.4 OH per nm²"], "method": "Plane-wave PAW DFT, on periodic slabs. Learned potentials quenched any glass and proposed the poses and paths, and r²SCAN+rVV10 refined the lowest, so it gives the structures, bond lengths and charges. The other functionals' energies are single points on those structures, with hybrids only where the slab has a gap. A lower pose or path may exist, and only a few sorts of first reaction were searched. On a layer those were up to three sorts at what is left of the surface, and one attack on the inhibitor.", "known_errors": "Such calculations failed our test of whether they predict a measured selectivity. A kinetic rule, which we fixed beforehand, turned their energies into a call of growth on one surface, on the other, or with no selectivity. It was right for 22 of 50 published cases (44%), where always saying “no selectivity” is right for 25. Of the 25 selective cases it got 6 and had 3 backwards, and it called 9 of the other 25 selective. Where all the functionals agreed it was right for 19 of 38. On 24 further cases it got 11, as does that same guess. This tests the slabs, the energies and that rule together, and says nothing of any one energy's accuracy. The simpler comparisons of rates that are given here weren't tested themselves, and neither they nor the methods' agreement should be read as a forecast of whether or where a film grows. Each surface is one small, ideal patch, which is taken to stay as it is. A rate is that of the most reactive site that was found, however scarce, so a face with few such sites can seem as reactive as one with many. Steps, grain boundaries, dirt, later reactions, the precursor's decomposition in the gas and the growth of nuclei are left out, so a ratio of first steps' rates isn't a film's selectivity. This method's transition states missed our check against measurements: r²SCAN+rVV10 put 18 of 19, mostly of small molecules on silicon and metals, lower against the gas than experiments do, and was off by 0.38 eV on average (76% of their mean size, or 3.7 decades in a rate at 250 °C), and rev-vdW-DF2 by 0.30 eV (59%). A second check judged r²SCAN+rVV10's mean errors by pass marks that we fixed beforehand. Its measurements are mostly of small molecules, and its desorptions mostly of weakly bound ones, near 200 K. The 55 free-energy barriers to desorption from metals were 22% off, mostly too high, which passes, but is no better than guessing one value for all (rev-vdW-DF2 was 30% off, mostly too low, and misses). Without Au and Ag r²SCAN+rVV10's error is 32%, which would miss. The 31 on bare oxides and graphite were 18% off, which passes (rev-vdW-DF2 was 29% off, and misses). The 20 prefactors of desorption were 1.5 decades off, mostly too high, which only just passes, but is no better than guessing one value for all. The 16 free-energy barriers to a first reaction on metals were 26% off, mostly too low, which misses (rev-vdW-DF2 was 26% off, mostly too low, and misses). The 14 free-energy barriers to a layer's decomposition on metals were 51% off, mostly too high, which misses, and is no better than guessing one value for all (rev-vdW-DF2 was 50% off, and misses). The worst was four times too high, in a perfect layer that left its fragments no free site, and 3 more layers gave no value. The 10 chances that a precursor reacts at a collision were 4.2 decades off, too high in 8, which misses, and is no better than guessing one value for all (rev-vdW-DF2 was 4.0 decades off, too high in 8, and misses). About half of those references are our estimates from the dose that saturates a face, whereas the calculation is for its best site. The 12 chances that H₂ or CH₄ reacts at a collision with a metal were 1.6 decades off, too high in 12, which passes (rev-vdW-DF2 was 1.0 decades off, too high in 10, and passes). The 43 full layers' densities were 27% off, which misses. On metals the outcome was right for 42 of 43 molecules that react on heating, and 18 of 27 that leave whole, which misses. Another 5 of its slowest cases hadn't ended. No rate was checked for a precursor of Mo, Ru or Hf, on a native oxide, or for any precursor on a layer. The SiOCH slab may not be in its lowest form. ", "definitions": "Energies are electronic ones, in eV, with no zero-point term. A binding energy, a top and a reaction energy count from the surface and the molecule apart, and are negative where they lie lower. A reaction's top is its highest saddle, or what stands in for one, and its products may lie higher still. Its barrier is that top above the whole molecule's bound state, as it's given. No barrier was searched between that state and the gas or a path's start, so the desorption barrier is taken as the binding's size. A reaction's values are those of the site where its path was followed, and its product may lie lower at another. A table of the fastest reaction's rates takes each method's own fastest at each temperature. But on a layer each reaction's way in from the gas was followed too, and gives the top where it's the harder step. A layer's loss counts from the intact layer, with any co-reactant apart. It's that of one of the better-held molecules, so a weaker one may go sooner, and the last ones later. A method that has no value for it is given r²SCAN+rVV10's in the fates. Those and the uptakes are a freshly dosed layer's, before any co-reactant. A star marks what is bound to the surface, and ·H a molecule or ligand that has taken up a hydrogen.", "rates": {"about": "Rates are by transition-state theory, from each named method's energies on r²SCAN+rVV10's structures, with a value for each temperature. The spread is the range of the methods' logarithms. rev-vdW-DF2 and optB88-vdW are close kin, so their agreement shows little. Gases are ideal, with their translation, rigid rotation, symmetry number and spin. Calculated vibrations are r²SCAN+rVV10's harmonic ones, of the whole molecule and of the surface's light atoms that it engages. A small imaginary one counts as real, and any under 50 cm⁻¹ is raised to that. Vibrations from the clean face are r²SCAN+rVV10's harmonic ones for the same sort of state without the inhibitor, so they leave out any entropy that crowding takes. Estimated vibrations come from a rule of ours, which turns a gas's rigid motions into soft vibrations and is fitted to calculated ones, so their prefactors are only typical ones. On 919 calculated states, most of them outside that fit, it misses the free energy's thermal part by 12% on average (about 13-fold in a rate at 280 °C), and by far more with bulky ligands, so it's shifted to match a like calculated state where there is one. Every site is taken to cover 0.2 nm², to match the calculated one, to ignore its neighbours and to trap each molecule that strikes it while it's empty. Desorption follows from that by detailed balance. “At once” marks a constant over kT/h, about 10¹³ s⁻¹, where this theory fails and no spread is given. A reaction's rate is how fast an unreacted site is converted for good, if that were its only reaction. A product can fall back until its by-product leaves, or until a further step uses it up, which is assumed to take a second. Only the time that a site spends unreacted is counted, unless a reaction's note says otherwise, so a rate can exceed that step's. A layer's group that leaves as a molecule counts as lost only once it's in the gas. An H atom that splits off an arriving molecule on a metal is assumed not to return. The rate includes the wait for a molecule, so it can't exceed the collisions, and methods that all reach that limit may still differ on the barrier. Tunnelling, other conformers and a weakly bound molecule's free gliding are left out, so the spread isn't the whole error. These are single steps on an ideal face, and not rates of growth.", "celsius": [150, 250, 350], "pressures_Pa": {"precursor": 10, "inhibitor": 100, "co-reactant": 100}}, "surfaces": {"Cu(111)": {"is": "bare Cu(111)", "work_function_eV": {"r²SCAN+rVV10": 4.93}}, "SiOCH": {"is": "methylated amorphous SiO₂ (a model of SiOCH), with 2.8 Si–CH₃ and 1.4 OH per nm²", "note": "This is one patch of 1.5 nm² of one glass, whose sites differ from each other and from other patches'. It has strained small rings, and hollows about 5 Å deep. Its methyls are all on top, where a real low-k film also has them inside, and often pores.", "slab's_band_edges_from_the_vacuum_eV": {"r²SCAN+rVV10": {"highest_filled": -7.73, "lowest_empty": -1.43}, "HSE06-D3(BJ)": {"highest_filled": -8.57, "lowest_empty": -1.24}}}}, "precursor_on_the_clean_surfaces": {"Cu(111)": {"cell": "0.88 nm², 64 atoms before the gas, 4×4 k-points and 540 eV", "whole_molecule": {"held_by": "9 bonds between its O and the face's Cu and 1 bond between its Ru and the face's Cu", "shortest_distances_Å": {"its O to the face's Cu": 1.97, "its Ru to the face's Cu": 2.66}, "its_most_stretched_bond": "Ru–O, by 14%", "bader_charge_of_the_bound_molecule_e": -1.94, "binding_energy_eV": {"r²SCAN+rVV10": -3.62, "rev-vdW-DF2": -2.58, "optB88-vdW": -2.7, "spread": "1.04 eV (29%)"}, "vibrations": "calculated", "desorption": {"log10_prefactor_per_second_at_250_C": 16.9, "log10_rate_constant_per_second": {"r²SCAN+rVV10": [-25.5, -17.4, -11.9], "rev-vdW-DF2": [-13.1, -7.3, -3.5], "optB88-vdW": [-14.5, -8.4, -4.4], "spread": [12.4, 10.1, 8.4]}}}, "fastest_reaction_by_r²SCAN+rVV10_at_250_C": {"equation": "RuO₄ → RuO₃* + O*", "doubts": ["Some of these results are doubtful; see the notes after them."], "sort": "scission of its Ru–O bond", "lengths_at_its_top_Å": {"Ru–O, parting": 2.71}, "bader_charge_of_the_gas's_atoms_at_its_end_e": -2.28, "reaction_energy_eV": {"r²SCAN+rVV10": -3.31, "rev-vdW-DF2": -2.19, "optB88-vdW": -2.28, "spread": "1.12 eV (34%)"}, "vibrations": "calculated", "log10_prefactor_per_second_at_250_C": 13.0, "notes_on_the_results": {"doubts": ["By r²SCAN+rVV10 at 250 °C its product mostly falls back, so its rate rests on the assumed further step, and would be higher if that is quicker, as when its parts move apart on the metal or one of them desorbs.", "One of its bonds parts where no saddle was located, so its saddle is that of another stage.", "Its reaction energy is that of a lower form of the product, to which no way was calculated."]}}}, "SiOCH": {"cell": "1.45 nm², 109 atoms before the gas, 1×1 k-points and 540 eV", "doubts": ["Some of these results are doubtful; see the notes after them."], "whole_molecule": {"held_by": "1 hydrogen bond between its O and the face's H", "shortest_distances_Å": {"its O to the face's H": 2.04}, "bader_charge_of_the_bound_molecule_e": -0.03, "binding_energy_eV": {"r²SCAN+rVV10": -0.6, "rev-vdW-DF2": -0.48, "optB88-vdW": -0.69, "HSE06-D3(BJ)": -0.7, "ωB97M-V": -0.58, "spread": "0.22 eV (37%)"}, "vibrations": "calculated", "desorption": {"log10_prefactor_per_second_at_250_C": 15.4, "log10_rate_constant_per_second": {"r²SCAN+rVV10": [9.5, 10.7, 11.4], "rev-vdW-DF2": [11.0, 11.9, 12.5], "optB88-vdW": [8.5, 9.8, 10.7], "HSE06-D3(BJ)": [8.4, 9.8, 10.6], "ωB97M-V": [9.8, 10.9, 11.6], "spread": [2.6, 2.1, 1.9]}}}, "fastest_reaction_by_r²SCAN+rVV10_at_250_C": {"equation": "C–H* + RuO₄ → C–(RuO₄·H)*", "doubts": ["Some of these results are doubtful; see the notes after them."], "sort": "addition of the face's C–H to two of its oxo ligands", "lengths_at_its_top_Å": {"C–H, parting": 1.49, "H–O, forming": 1.12, "O–C, forming": 2.27}, "bader_charge_of_the_gas's_atoms_at_its_end_e": -1.21, "reaction_energy_eV": {"r²SCAN+rVV10": -1.36, "rev-vdW-DF2": -1.07, "optB88-vdW": -1.23, "HSE06-D3(BJ)": -2.16, "ωB97M-V": -2.54, "spread": "1.47 eV (108%)"}, "vibrations": "calculated", "log10_prefactor_per_second_at_250_C": 11.5, "notes_on_the_results": {"doubts": ["Its reaction energy is that of a lower form of the product, to which no way was calculated."]}}, "other_reactions": [{"equation": "O–H* + RuO₄ → O–RuO₃(OH)*", "r²SCAN+rVV10": {"reaction_energy_eV": 0.54}, "notes_on_the_results": {"doubts": ["At 250 °C its product mostly falls back."]}}], "notes_on_the_results": {"doubts": ["The search for poses also met a reacted state at about -1.7 eV in r²SCAN+rVV10, below the bound molecule and every product on the surface that is given. No path to it is given, so the molecule may be held more firmly than these values and rates suggest."]}}}, "inhibitor_on_the_clean_surfaces": {"Cu(111)": {"cell": "0.88 nm², 64 atoms before the gas, 4×4 k-points and 540 eV", "whole_molecule": {"held_by": "1 bond between its O and the face's Cu", "shortest_distances_Å": {"its O to the face's Cu": 2.07}, "bader_charge_of_the_bound_molecule_e": -0.05, "binding_energy_eV": {"r²SCAN+rVV10": -0.82, "rev-vdW-DF2": -0.58, "optB88-vdW": -0.69, "spread": "0.24 eV (29%)"}, "vibrations": "calculated", "desorption": {"log10_prefactor_per_second_at_250_C": 16.8, "log10_rate_constant_per_second": {"r²SCAN+rVV10": [7.9, 9.7, 10.8], "rev-vdW-DF2": [10.8, 11.9, 12.7], "optB88-vdW": [9.5, 10.9, 11.9], "spread": [2.9, 2.2, 1.9]}}}, "fastest_reaction_by_r²SCAN+rVV10_at_250_C": {"equation": "nPrCOOH → C₄H₇O₂* + H*, by O–H scission", "doubts": ["Some of these results are doubtful; see the notes after them."], "sort": "scission of its O–H bond", "lengths_at_its_top_Å": {"O–H, parting": 1.47}, "bader_charge_of_the_gas's_atoms_at_its_end_e": -0.96, "vibrations": "calculated", "log10_prefactor_per_second_at_250_C": 12.8, "notes_on_the_results": {"doubts": ["By r²SCAN+rVV10 at 250 °C its H could return within a second, so its rate holds only if that H is carried off.", "Its reaction energy is that of a lower form of the product, to which no way was calculated."]}}, "other_reactions": [{"equation": "nPrCOOH → C₄H₇O₂* + H*, by C–H scission", "doubts": ["Some of these results are doubtful; see the notes after them."], "notes_on_the_results": {"doubts": ["Its reaction energy is that of a lower form of the product, to which no way was calculated."]}}]}, "SiOCH": {"cell": "1.45 nm², 109 atoms before the gas, 1×1 k-points and 540 eV", "whole_molecule": {"held_by": "1 hydrogen bond between its O and the face's H and 1 hydrogen bond between its H and the face's O", "shortest_distances_Å": {"its O to the face's H": 1.73, "its H to the face's O": 1.87}, "bader_charge_of_the_bound_molecule_e": 0.01, "binding_energy_eV": {"r²SCAN+rVV10": -0.97, "rev-vdW-DF2": -0.91, "optB88-vdW": -1.12, "HSE06-D3(BJ)": -1.0, "ωB97M-V": -0.97, "spread": "0.21 eV (22%)"}, "vibrations": "calculated", "desorption": {"log10_prefactor_per_second_at_250_C": 17.9, "log10_rate_constant_per_second": {"r²SCAN+rVV10": [7.7, 9.6, 11.0], "rev-vdW-DF2": [8.3, 10.1, 11.4], "optB88-vdW": [5.8, 8.1, 9.7], "HSE06-D3(BJ)": [7.3, 9.3, 10.7], "ωB97M-V": [7.6, 9.6, 10.9], "spread": [2.5, 2.0, 1.7]}}}, "fastest_reaction_by_r²SCAN+rVV10_at_250_C": {"equation": "OH* + nPrCOOH → C₄H₇O₂* + H₂O", "sort": "condensation of its O–H with the face's O–H group", "lengths_at_its_top_Å": {"O–H, parting": 1.16, "Si–O, parting": 1.79, "H–O, forming": 1.23, "Si–O, forming": 1.82}, "reaction_energy_with_the_by_product_in_the_gas_eV": {"r²SCAN+rVV10": -0.05, "rev-vdW-DF2": 0.0, "optB88-vdW": -0.19, "HSE06-D3(BJ)": -0.08, "ωB97M-V": -0.13, "spread": "0.19 eV"}, "desorption_barrier_of_the_by_product_eV": {"r²SCAN+rVV10": 0.4, "rev-vdW-DF2": 0.37, "optB88-vdW": 0.43, "HSE06-D3(BJ)": 0.4, "ωB97M-V": 0.37, "spread": "0.06 eV (15%)"}, "vibrations": "calculated", "log10_prefactor_per_second_at_250_C": 12.1}, "other_reactions": [{"equation": "nPrCOOH → C₄H₇O₂* + H*, by O–H scission, opening one of the face's Si–O bonds", "doubts": ["Some of these results are doubtful; see the notes after them."], "notes_on_the_results": {"doubts": ["At 250 °C its product mostly falls back.", "Its reaction energy is that of a lower form of the product, to which no way was calculated."]}}]}}, "inhibitor_layers": {"Cu(111)": {"form": "a layer of C₄H₇O₂ from nPrCOOH, held by O–Cu bonds (nPrCOOH → C₄H₇O₂* + ½ H₂)", "molecules_in_the_cell": 9, "molecules_per_nm2": 6.1, "height_Å": 6.7, "bonds_to_the_face": {"O–Cu": {"for_each_molecule": 2.4, "mean_Å": 2.04}}, "share_of_the_face_hidden_from_above": 1.0, "widest_opening_from_above_Å": 0.2, "widest_opening_with_one_missing_Å": 2.0, "energy_of_adding_the_first_eV": {"r²SCAN+rVV10": -0.94, "rev-vdW-DF2": -0.63, "optB88-vdW": -0.78, "spread": "0.31 eV (33%)"}, "loss_by_heat": {"equation": "C₄H₇O₂* → C₄H₇O* + O*", "doubts": ["An acid's layer on a metal may also decompose by C–H scission, which wasn't searched, and so may go far sooner than this.", "Some of these results are doubtful; see the notes after them."], "reaction_energy_eV": {"r²SCAN+rVV10": 1.77, "rev-vdW-DF2": 1.84, "optB88-vdW": 1.86, "spread": "0.09 eV (5%)"}, "vibrations": "calculated and estimated", "log10_rate_of_crossing_its_top_per_molecule_per_second": {"r²SCAN+rVV10": [-12.6, -7.7, -4.3], "rev-vdW-DF2": [-12.4, -7.5, -4.2], "optB88-vdW": [-12.5, -7.6, -4.2], "spread": [0.2, 0.2, 0.1]}, "notes_on_the_results": {"doubts": ["By r²SCAN+rVV10 at 250 °C its product mostly falls back, so its rate of crossing is an upper limit on its decomposing by this path.", "In C₄H₇O₂* → C₄H₇O* + O* nothing was followed to the gas. Its products lie where the path ended, which may be far above their lowest places. So the molecule may decompose nearly as fast as it crosses that top."]}}}, "SiOCH": {"form": "a layer of C₄H₇O₂ from nPrCOOH, held by O–Si bonds, in place of some of the face's OH (nPrCOOH + OH* → C₄H₇O₂* + H₂O)", "doubts": ["Some of these results are doubtful; see the notes after them."], "molecules_in_the_cell": 1, "molecules_per_nm2": 0.7, "height_Å": 2.2, "bonds_to_the_face": {"O–Si": {"for_each_molecule": 1.0, "mean_Å": 1.66}}, "share_of_the_face_hidden_from_above": 0.2, "widest_opening_from_above_Å": 10.1, "face's_protons_left_in_the_cell": {"O–H": 1}, "energy_of_adding_the_first_eV": {"r²SCAN+rVV10": -0.14, "rev-vdW-DF2": -0.1, "optB88-vdW": -0.26, "HSE06-D3(BJ)": -0.16, "ωB97M-V": -0.21, "spread": "0.16 eV (114%)"}, "loss_by_H₂": {"equation": "C₄H₇O₂* + H₂ → nPrCOOH + H*", "reaction_energy_with_the_by_product_in_the_gas_eV": {"r²SCAN+rVV10": 1.22, "rev-vdW-DF2": 1.07, "optB88-vdW": 1.29, "HSE06-D3(BJ)": 1.11, "ωB97M-V": 1.23, "spread": "0.22 eV (18%)"}, "vibrations": "calculated", "log10_rate_per_molecule_per_second": {"r²SCAN+rVV10": [-14.4, -11.0, -8.7], "rev-vdW-DF2": [-13.9, -10.6, -8.4], "optB88-vdW": [-14.7, -11.3, -9.0], "HSE06-D3(BJ)": [-13.6, -10.4, -8.2], "ωB97M-V": [-16.5, -12.8, -10.2], "spread": [2.9, 2.4, 2.0]}}, "notes_on_the_results": {"doubts": ["The layer that we call full hides 20% of the face, not counting the face's own groups, and has an opening 10.1 Å wide. Molecules in another form might fill that."]}}}, "precursor_on_a_full_layer": {"Cu(111)": {"cell": "1.48 nm², with 225 atoms in the slab and its layer, 2×2 k-points and a cutoff of 540 eV", "doubts": ["Some of these results are doubtful; see the notes after them."], "not_searched": ["The products of scission of its Ru–O bond didn't keep their bonds as DFT relaxed them."], "whole_molecule": {"held_by": "the charge that it has traded with the surface, with no bond or hydrogen bond, going by distances", "shortest_distances_Å": {"its Ru to an inhibitor's H": 2.86}, "height_of_its_Ru_above_the_undisturbed_layer's_highest_heavy_atom_Å": 1.5, "bader_charge_of_the_bound_molecule_e": -0.46, "binding_energy_eV": {"r²SCAN+rVV10": -0.77, "rev-vdW-DF2": -0.55, "optB88-vdW": -0.71, "spread": "0.22 eV (29%)"}, "vibrations": "estimated", "desorption": {"log10_prefactor_per_second_at_250_C": 15.4, "log10_rate_constant_per_second": {"r²SCAN+rVV10": [7.5, 9.0, 10.1], "rev-vdW-DF2": [10.2, 11.2, 11.8], "optB88-vdW": [8.3, 9.7, 10.6], "spread": [2.7, 2.2, 1.7]}}}, "fastest_reaction_by_r²SCAN+rVV10_at_250_C": {"equation": "[C₄H₆O₂]H* + RuO₄ → [C₄H₆O₂]ORuO₂(OH)*, where the inhibitor's group is in square brackets", "doubts": ["Some of these results are doubtful; see the notes after them."], "sort": "an attack at a C–H bond of the inhibitor's, whose carbon is bonded to C", "lengths_at_its_top_Å": {"C–H, parting": 1.53, "H–O, forming": 1.09, "C–O, forming": 2.27}, "reaction_energy_eV": {"r²SCAN+rVV10": -1.52, "rev-vdW-DF2": -1.2, "optB88-vdW": -1.32, "spread": "0.32 eV (21%)"}, "vibrations": "estimated", "log10_prefactor_per_second_at_250_C": 11.6, "notes_on_the_results": {"doubts": ["Its saddle wasn't followed down to the reactants and the products."]}}, "notes_on_the_results": {"doubts": ["The whole precursor binds more strongly once it has entered between the inhibitors, which is listed as a reaction.", "The bound precursor is partly or wholly an ion, with no bond to the face or the layer. Such ions repel, so this binding holds only for about one to a cell, and doesn't show that they would fill the sites. No hybrid checked that transfer of charge, which semilocal functionals tend to overstate."]}}, "SiOCH": {"cell": "1.45 nm², with 120 atoms in the slab and its layer, 1×1 k-points and a cutoff of 540 eV", "not_searched": ["The clean face's reaction O–H* + RuO₄ → O–RuO₃(OH)* wasn't searched here."], "whole_molecule": {"held_by": "no bond or hydrogen bond, going by distances", "shortest_distances_Å": {"its O to the face's Si": 3.13}, "height_of_its_Ru_above_the_undisturbed_layer's_highest_heavy_atom_Å": -0.8, "bader_charge_of_the_bound_molecule_e": -0.05, "binding_energy_eV": {"r²SCAN+rVV10": -0.46, "rev-vdW-DF2": -0.27, "optB88-vdW": -0.45, "HSE06-D3(BJ)": -0.47, "ωB97M-V": -0.43, "spread": "0.20 eV (43%)"}, "vibrations": "estimated", "desorption": {"log10_prefactor_per_second_at_250_C": 15.4, "log10_rate_constant_per_second": {"r²SCAN+rVV10": [11.2, 12.0, 12.6], "rev-vdW-DF2": ["at once", "at once", "at once"], "optB88-vdW": [11.3, 12.1, 12.6], "HSE06-D3(BJ)": [11.1, 12.0, 12.5], "ωB97M-V": [11.6, 12.4, 12.8]}}}, "fastest_reaction_by_r²SCAN+rVV10_at_250_C": {"equation": "[C₄H₆O₂]H* + RuO₄ → [C₄H₆O₂]ORuO₂(OH)*, where the inhibitor's group is in square brackets", "sort": "an attack at a C–H bond of the inhibitor's, whose carbon is bonded to C", "lengths_at_its_top_Å": {"C–H, parting": 1.48, "H–O, forming": 1.12, "C–O, forming": 2.47}, "reaction_energy_eV": {"r²SCAN+rVV10": -1.04, "rev-vdW-DF2": -0.74, "optB88-vdW": -0.85, "HSE06-D3(BJ)": -1.8, "ωB97M-V": -2.25, "spread": "1.51 eV (145%)"}, "vibrations": "calculated and estimated", "log10_prefactor_per_second_at_250_C": 12.2}, "other_reactions": [{"equation": "C–H* + RuO₄ → C–(RuO₄·H)*", "r²SCAN+rVV10": {"reaction_energy_eV": -0.92}}]}}, "precursor_on_a_layer_with_one_molecule_missing": {"Cu(111)": {"cell": "1.48 nm², with 212 atoms in the slab and its layer, 2×2 k-points and a cutoff of 540 eV", "doubts": ["Some of these results are doubtful; see the notes after them."], "not_searched": ["No further reaction was searched, since in the learned potential the precursor reacts freely with the face itself."], "whole_molecule": {"held_by": "the charge that it has traded with the surface, with no bond or hydrogen bond, going by distances", "shortest_distances_Å": {"its O to an inhibitor's H": 2.39}, "height_of_its_Ru_above_the_undisturbed_layer's_highest_heavy_atom_Å": -0.7, "bader_charge_of_the_bound_molecule_e": -0.59, "binding_energy_eV": {"r²SCAN+rVV10": -1.01, "rev-vdW-DF2": -0.63, "optB88-vdW": -0.85, "spread": "0.38 eV (38%)"}, "vibrations": "estimated", "desorption": {"log10_prefactor_per_second_at_250_C": 15.4, "log10_rate_constant_per_second": {"r²SCAN+rVV10": [4.7, 6.8, 8.2], "rev-vdW-DF2": [9.2, 10.4, 11.2], "optB88-vdW": [6.6, 8.3, 9.4], "spread": [4.5, 3.6, 3.0]}}}, "notes_on_the_results": {"doubts": ["The whole precursor binds more strongly once it has entered between the inhibitors, which is listed as a reaction.", "The bound precursor is partly or wholly an ion, with no bond to the face or the layer. Such ions repel, so this binding holds only for about one to a cell, and doesn't show that they would fill the sites. No hybrid checked that transfer of charge, which semilocal functionals tend to overstate."]}}, "SiOCH": "The cell holds one molecule, so this is the clean surface."}, "comparison": {"about": "These are calculated steps on ideal slabs, and no forecast of whether or where a film grows, even where the methods agree. A rule that we built on such steps called 22 of 50 published cases of selective deposition rightly (44%), where always saying “no selectivity” gets 25. What follows comes from the same states as the rates above. The precursor's uptake is how often an empty site gains it for at least a second. Where the bound molecule stays that long, every collision is assumed to count, less any that a calculated saddle before that state turns back. Otherwise it's the collisions times the chance of its likeliest reaction that leaves its central atom there. It has a range where a product can fall back or carry that atom off, or where the whole molecule, if it ignored its neighbours, would fill most sites but leaves within a second, as the further step that uses that state up takes a second or no time. Where r²SCAN+rVV10 has a by-product leave within that second, its calculated exit is the further step, and gives no range. By our own criterion the inhibitor stays where a lone molecule takes the layer's form within 100 s at 100 Pa, and then can't return to the gas within a second. A form that loses an H to a metal, or an acidic one to a bare metallic nitride's N or a metal's adsorbed O (whose hop to the metal is assumed), stays instead unless it's over 0.2 eV uphill in free energy, with that H adsorbed or gone as H₂ at 0.1 Pa, and always where we lack the H's energy. The layer is then taken to be complete, unless heat removes one of its molecules, or takes one over the top of a scission on a metal (other than a β hydrogen's), within a second, which may only thin it, and the precursor then has no rate. Nor has it where a form that wouldn't last crosses such a top, or loses one of two fragments other than H, sooner than it returns to the gas. Otherwise, where no form stays the surface is taken to be clean, though a few molecules may still break there, and where only another form does, whose layer wasn't calculated, the precursor has no rate. A layer is full by our own cut-off on what a further molecule gains, and a missing molecule's site is as it was before the inhibitor came. Further bonds, cross-links and reactions of a molecule's leftover ligands are left out, and only a few sorts of loss were searched. A form that has given off a by-product is assumed not to return, though on a hydroxylated oxide it might, by taking a neighbouring OH's proton.", "the_inhibitor's_fate": {"Cu(111)": {"note": "These leave out a possible way of decomposing, which wasn't searched.", "r²SCAN+rVV10": ["stays", "stays", "stays but may not fill its layer"], "rev-vdW-DF2": ["stays but may not fill its layer", "stays but may not fill its layer", "stays but may not fill its layer"], "optB88-vdW": ["stays but may not fill its layer", "stays but may not fill its layer", "stays but may not fill its layer"]}, "SiOCH": {"note": "These leave out its decomposition, which has no calculated rate.", "r²SCAN+rVV10": ["stays", "stays", "stays"], "rev-vdW-DF2": ["stays", "stays", "stays"], "optB88-vdW": ["stays", "stays", "stays"], "HSE06-D3(BJ)": ["stays", "stays", "stays"], "ωB97M-V": ["stays", "stays", "stays"]}}, "log10_of_the_precursor's_uptake_on_Cu(111)_over_that_on_SiOCH": {"without the inhibitor": {"r²SCAN+rVV10": [13.2, 11.5, 10.2], "rev-vdW-DF2": [13.8, 11.9, 10.6], "optB88-vdW": [12.0, 10.5, 9.5], "spread": [1.8, 1.4, 1.1]}}, "at_250_C": {"the inhibitor": "By r²SCAN+rVV10, on Cu(111) the inhibitor stays, and on SiOCH it stays. On Cu(111) the layer's form lasts only if the H that it loses is carried off. On Cu(111) the layer may decompose far sooner than calculated, by a scission that wasn't searched. On Cu(111) no rate is given for the layer's loss by H₂. On SiOCH the layer that we call full hides only 20% of the face, not counting any groups of the face's own. On SiOCH no rate is given for the layer's loss by heat.", "without the inhibitor": "By r²SCAN+rVV10, on Cu(111) the precursor binds by 3.6 eV and stays, and is assumed to be taken up at every collision, which is an upper limit, as any barrier on its way in is left out. On SiOCH the precursor is taken up by reacting (C–H* + RuO₄ → C–(RuO₄·H)*), at about 10^-7 s⁻¹. On SiOCH a reaction whose path wasn't found could be faster. Its calculated uptake is at least tenfold faster on Cu(111) by all 3 methods."}}, "run_times": {"about": "Measured hours of all the calculations that this pair draws on, most of which other records share. A card is a GPU.", "programs": ["dft", "dft", "PET-MAD-S 1.6.0", "simple-dftd3 1.7"], "r²SCAN+rVV10": {"core_hours": 2026.06}, "rev-vdW-DF2": {"core_hours": 307.73}, "optB88-vdW": {"core_hours": 392.05}, "HSE06-D3(BJ)": {"core_hours": 29.68, "card_hours": 0.09}, "ωB97M-V": {"core_hours": 76.52, "card_hours": 0.2}, "searches, and other runs": {"core_hours": 824.81, "card_hours": 0.23}}}